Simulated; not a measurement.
{"formula": "Ba2BiMgO6", "space_group": "Fm-3m", "property": "Bader charges", "method": {"name": "r²SCAN, with Bader's analysis of the density", "program": "our DFT code", "known_error": "In our tests on over 100 crystals, our DFT code's and VASP's mean charges of an element differed by 0.01 e in the median, and by about 0.3 e at most, in perchlorates, where our DFT code's match a calculation with all the electrons."}, "notes": ["A Bader charge is not an oxidation state: in a salt it's usually smaller, and in an alloy it also counts how the atoms share the space.", "Our own script averages the atoms' charges, and gives any maximum of the density on a bond between two like atoms of a non-metal or metalloid to those atoms.", "Electrons between the atoms, as in an electride, count as an atom's unless the density has a maximum there.", "The values leave out spin–orbit coupling.", "The remaining notes are on the crystal's structure and ground state.", "r²SCAN can give a metal moments that are too large, or that the real one lacks, and can choose the wrong order."], "caution": "The crystal's structure or ground state is in some doubt; see the notes after the results.", "values": {"mean_charges_e": {"Ba": 1.59, "Bi": 2.6, "Mg": 1.77, "O": -1.26}, "mean_basin_volumes_Å3": {"Ba": 22.4, "Bi": 11.8, "Mg": 4.6, "O": 14.0}}, "structure": {"cell": {"a": 8.344}, "sites": [["Ba", "8c", 0.25, 0.25, 0.25], ["Bi", "4a", 0, 0, 0], ["Mg", "4b", 0.5, 0.5, 0.5], ["O", "24e", 0.2503, 0, 0]], "relaxed_in": "r²SCAN", "starting_structure": "a calculated one from the Open Quantum Materials Database"}, "ground_state": {"method": "r²SCAN", "program": "our DFT code", "energy_above_hull_meV_per_atom": 69, "magnetic_order": "ferromagnetic"}, "notes_on_the_results": {"notes": ["The remaining notes are on the crystal's structure and ground state.", "The crystal's carriers and moments are those of holes in its anions' p bands. A functional without exact exchange spreads such holes too far, and so can a hybrid on the same symmetric structure. A real crystal would probably trap them, on single anions or in bonds between two, and not be a magnetic metal."]}, "run_times": {"this_property": ["Our DFT code, r²SCAN single point with Bader charges (10 atoms, 9×9×9 k-mesh, spin-polarised): 34 s on 4 vCPUs (AMD EPYC)."]}}